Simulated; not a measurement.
{"formula": "Ac2CrTeO8", "space_group": "P-1", "property": "effective masses", "method": {"name": "r²SCAN without spin–orbit coupling or phonons, as the bare bands' conductivity masses, averaged over each edge's carriers at 300 K", "program": "The DFT code and BoltzTraP2 26.3.1"}, "notes": ["A carrier's mass is the harmonic mean over directions.", "The distance to the next band is the least at one k-point, among the states within 0.1 eV of the edge.", "The moments are held in their order, which a real crystal may have lost at 300 K. Another order, even of nearly the same energy, can halve or double a heavy mass.", "Values are capped at 50 mₑ. A heavier mass is only rough, and the interpolation's noise can make it far too light.", "The remaining notes are on the crystal's structure and ground state.", "r²SCAN can choose the wrong magnetic order, or give one to a crystal that really has none."], "caution": "Some of these results are doubtful; see the notes after them.", "structure": {"cell": {"a": 5.341, "b": 5.974, "c": 6.273, "alpha": 77.32, "beta": 68.25, "gamma": 76.88}, "sites": [["Cr", "1a", 0, 0, 0], ["Ac", "2i", 0.3673, 0.819, 0.3481], ["Te", "1c", 0, 0.5, 0], ["O", "2i", 0.2084, 0.6933, 0.0578], ["O", "2i", 0.2022, 0.0308, 0.686], ["O", "2i", 0.2227, 0.1932, 0.0598], ["O", "2i", 0.2374, 0.518, 0.6868]], "relaxed_in": "r²SCAN", "starting_structure": "a calculated one from the Alexandria database"}, "values": {"electron_mass_mₑ": 19, "electron_masses_by_direction_mₑ": {"at 16° from the normal to the ab plane": 8.2, "at 14° from a": 30, "normal to the ac plane": "over 50"}, "electron_density_of_states_mass_mₑ": 11, "effective_density_of_conduction_states_at_300_K_per_cm3": 9.2e+20, "distance_to_the_next_conduction_band_of_its_spin_eV": 0.92, "hole_mass_mₑ": 7.5, "hole_masses_by_direction_mₑ": {"at 9° from a": 3.5, "at 12° from c": 8.9, "normal to the ac plane": "over 50"}, "hole_density_of_states_mass_mₑ": 6.5, "effective_density_of_valence_states_at_300_K_per_cm3": 4.1e+20, "distance_to_the_next_valence_band_of_its_spin_eV": 0.95}, "ground_state": {"method": "r²SCAN", "program": "dft", "energy_above_hull_meV_per_atom": 129, "magnetic_order": "antiferromagnetic"}, "notes_on_the_results": {"notes": ["Electrons: 8.16 mₑ at 16° from the normal to the ab plane, 29.5 at 14° from a and 3100 normal to the ac plane, with a harmonic mean of 19.1. Their density-of-states mass, with all bands and valleys, is 11.0 mₑ. At the edge's own wavevector, the next band of its spin lies 1.36 eV higher. Among the states within 0.1 eV of the edge, that vertical distance falls to about 0.92 eV.", "Holes: 3.49 mₑ at 9° from a, 8.88 at 12° from c and 2400 normal to the ac plane, with a harmonic mean of 7.51. Their density-of-states mass, with all bands and valleys, is 6.46 mₑ. At the edge's own wavevector, the next band of its spin lies 1.07 eV lower. Among the states within 0.1 eV of the edge, that vertical distance falls to about 0.95 eV.", "The gap of these bands, 0.65 eV, is well under HSE06's, 2.41, but HSE06 can overstate the gaps of such compounds, so either may be the nearer.", "The magnetic cell is twice as large as the crystal's primitive cell. That folds the bands, so the next band can be the same one, brought from another wavevector.", "The remaining notes are on the crystal's structure and ground state.", "Without a U, the gap in r²SCAN of a compound with moments on an open d shell can be several times too narrow."], "on_the_method": {"known_error": "We have no test on magnets or on bands as narrow as its electrons' and holes', whose masses depend strongly on the functional, and whose real carriers often hop as small polarons."}}, "run_times": {"this_property": ["r²SCAN single point with band energies, 4 runs (24 atoms, 126 k-points, spin-polarised): from 53 s (bands at 136 k-points) to 1.9 min (bands at 320 k-points) on 16 vCPUs, summing to 5.9 min.", "BoltzTraP2, band interpolation and Boltzmann transport (24 atoms, 4 bands, 194 irreducible k-points): 4 s on 4 vCPUs (AMD EPYC).", "Together these used 94 vCPU-minutes."]}}